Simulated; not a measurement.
{"formula": "NiCu", "space_group": "Pnma", "property": "magnetocrystalline anisotropy and orbital moments", "method": {"name": "r²SCAN with spin–orbit coupling, in the projected form, by second variation, summed by tetrahedra, without the spins' canting", "program": "dft", "known_error": "On 20 ferromagnetic metals in our tests, given their measured structures and orders, it had the measured easy direction for 16 and the anisotropy constant within a factor of two for 10, but another order can reverse its sign. r²SCAN has no unique form for spins that can tilt. On 60 random magnets with small cells, in the DFT code but with smearing, older PAW data and coarser k-meshes, the spin–orbit part in its multicollinear form, which we trust less, differed from the projected form's by a median of 21%, and had the other sign for 6."}, "notes": ["The anisotropy field is 2K/M, the magnetic hardness is √(K/μ₀M²), and the bound on the energy product is for a coercivity as large as that field.", "The anisotropy is for 0 K, and includes the dipolar energy. We haven't tested the orbital moments against measurements.", "An element's sites are numbered as they come in the structure.", "The remaining notes are on the crystal's structure and ground state.", "r²SCAN can give a metal moments that are too large, or that the real one lacks, and can choose the wrong order."], "caution": "The crystal's structure or ground state is in some doubt; see the notes after the results.", "structure": {"cell": {"a": 7.088, "b": 3.511, "c": 7.018}, "sites": [["Ni", "4c", 0.121, 0.25, 0.0001], ["Ni", "4c", 0.3741, 0.25, 0.2531], ["Cu", "4c", 0.1264, 0.25, 0.5011], ["Cu", "4c", 0.3749, 0.25, 0.7504]], "relaxed_in": "r²SCAN", "starting_structure": "a calculated one from the Alexandria database"}, "values": {"anisotropy_constant_MJ_per_m3": 0.29, "anisotropy_energy_meV_per_magnetic_atom": 0.039, "easy_axis": "a", "hard_axis": "b", "direction_is_clear_of_the_k_point_error": true, "anisotropy_field_T": 2.8, "magnetic_hardness_parameter": 2.34, "bound_on_the_energy_product_kJ_per_m3": 13, "spin_magnetisation_T": 0.26, "orbital_moments_μB": {"spins along a": {"Ni1": 0.049, "Ni2": 0.054}, "spins along c": {"Ni1": 0.047, "Ni2": 0.041}}}, "ground_state": {"method": "r²SCAN", "program": "dft", "energy_above_hull_meV_per_atom": 52, "magnetic_order": "ferromagnetic"}, "notes_on_the_results": {"notes": ["Spin–orbit coupling is added to the collinear state by second variation. In r²SCAN the spin moments within atomic spheres are Ni1 0.58, Ni2 0.49 μB.", "The easiest direction is a. Spins along c cost 0.0393 meV per magnetic atom more, and along b, the hardest, 0.0533. The barrier between the first two is K = 0.289 MJ/m³, to within about 0.020 from the k-points and how they are summed.", "In meV per magnetic atom, the energy along c less that along a is made of +0.0380 from spin–orbit coupling in second variation with smearing, +0.0016 from removing the smearing and −0.0003 from the dipolar fields between the atoms (without a sample's shape). Half the change in each element's spin–orbit energy is Ni +0.0364, Cu +0.0018. That splits what two elements cause together equally between them, and would add up to the first part if second order were exact.", "Orbital moments are means over a site's atoms, projected on orthogonalised (Löwdin) atomic orbitals, in second variation, and positive where parallel to the atom's spin.", "The dipolar part is summed over the spin density of the run without spin–orbit coupling. It leaves out each atom's field on itself, taking an atom to be all the points that lie nearest to it. With touching spheres as the atoms, it would be −0.0002 meV per magnetic atom, in place of −0.0003.", "In its projected form, r²SCAN sees the spin density only along the direction that is being tested, so a tilt of the spins away from that direction has no exchange field. Symmetry lets the spins cant when they lie along some of these directions. The projected form leaves out the energy of that canting, which can exceed the whole anisotropy, and reverse its sign.", "The finest k-mesh has 1,728 points. The directions' energies are summed on it by tetrahedra, which have no smearing but converge more slowly with the k-mesh. The density, the spin and orbital moments and the elements' shares have a Gaussian smearing of 0.1 eV. The PAW data and the cutoff, of 528 eV, are the defaults of the DFT code.", "The remaining notes are on the crystal's structure and ground state.", "Another structure of this formula, one from the Materials Project in space group R-3m, lies 13 meV per atom below the crystal."]}, "run_times": {"this_property": ["r²SCAN single point (16 atoms, 216 k-points, spin-polarised): 48 s on 8 vCPUs (Intel Xeon).", "NumPy and SciPy, dipolar sum over the spin density: 8 s on 8 vCPUs (Intel Xeon).", "r²SCAN single point with force-theorem magnetic anisotropy, continued from the converged state (16 atoms, 216 k-points, 1,728-point k-mesh for the non-self-consistent bands, spin-polarised): 10 min on 8 vCPUs (Intel Xeon).", "Together these used 91 vCPU-minutes."]}}